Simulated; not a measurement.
{"material": "amorphous Ti₅₃Ta₄₇ oxide", "family": "optical oxide films and glasses", "design": {"base": "Ta", "second": "Ti", "second_percent": 53, "third": null, "third_percent": 0, "fourth": null, "fourth_percent": 0}, "nominal_atomic_percent": {"O": 69.09, "Ta": 14.53, "Ti": 16.38}, "method": "One cell of this glass, which learned potentials quenched from the melt and DFT then relaxed. One cell's values scatter about the glass's. Springs kept the hot anions from pairing. So fast a quench leaves more disorder than a real glass has, and the composition may really crystallise or unmix. VASP then calculated the cells in r²SCAN+rVV10 at one k-point, without spin. A cell counts as relaxed if no force is over 0.15 eV/Å. A learned potential proposes how the ions follow a strain or a field, and directions in which it slides are pinned. That can leave one cell's modulus a fifth too high. The moduli are Voigt's averages, an upper bound. Neighbours are counted within 1.32 times the cation's usual distance to its three nearest anions, and their means are over the cations. The mean bond length averages each kind of bond's median. The formation energy is from the elements' crystals and molecules, whose runs had their own cutoff and k-meshes, with no correction. The electrons' responses are plain r²SCAN's. The spectrum is of independent electrons on a finer mesh, with the empty bands raised by HSE06's shift. Tauc's line is fitted where α is 30,000 to 200,000 per cm, and no gap is given where it ends well below the cells' lowest transitions. The index is at 633 nm, from ε∞ in a finite field, with that spectrum's dispersion.", "check_against_measurements": {"summary": "Against measurements on dense films and bulk glasses of oxides and oxynitrides, this method's mean error, and its root-mean-square error in a change, were: density 1% low and 5% (45 cases); Young's modulus 18% low and 21% (29 cases); index 1% high and 3% (34 cases); dielectric constant κ 3% low and 37% (76 cases); Tauc gap 13% low and 23% (31 cases, and 1 with no value). Over amorphous materials of all sorts, they were 1% high and 2% for 50 bond lengths, and 1% high and 13% for 53 coordination numbers. No formation energy or thermal conductivity was compared.", "properties": {"density": {"bar": "met", "least_change_taken_as_resolved": "12%"}, "Young's modulus": {"bar": "missed, with an error in a change of 21% (23% among films), against a bar of 11% and 64% for predicting no change", "least_change_taken_as_resolved": "26%"}, "refractive index": {"bar": "missed, with an error in a change of 4.1% among films, against a bar of 3.5% and 19% for predicting no change", "least_change_taken_as_resolved": "7%"}, "dielectric constant κ": {"bar": "missed, with an error in a change of 37% (45% among films), against a bar of 15% and 90% for predicting no change", "least_change_taken_as_resolved": "57%"}, "Tauc gap": {"bar": "missed, with an error in a change of 23%, against a bar of 9% and 39% for predicting no change", "least_change_taken_as_resolved": "26%"}, "mean bond length": {"bar": "missed, with an error in a change of 2.7% among films, against a bar of 2% and 22% for predicting no change", "least_change_taken_as_resolved": "4%"}, "mean coordination number": {"bar": "missed, with an error in a change of 13% (15% among films), against a bar of 10% and 69% for predicting no change", "least_change_taken_as_resolved": "17%"}}}, "atoms_in_the_cell": {"O": 67, "Ta": 14, "Ti": 16}, "density_g_per_cm3": 6.213, "youngs_modulus_gpa": 110.925, "mean_coordination": 5.667, "mean_bond_length_angstrom": 1.961, "formation_energy_ev_per_atom": -3.155, "bulk_modulus_gpa": 85.835, "shear_modulus_gpa": 43.174, "failures": [], "structure_from_the_learned_potential": {"cubic_cell_side_angstrom": 10.702, "positions_angstrom": {"O": [[6.941, 2.526, 2.592], [7.191, 7.929, 4.829], [10.01, 3.609, 2.985], [3.425, 2.979, 9.066], [0.738, 6.316, 9.728], [4.025, 10.267, 8.792], [10.426, 9.462, 0.91], [9.597, 8.77, 3.994], [3.58, 7.883, 7.187], [7.942, 4.937, 8.142], [1.443, 2.215, 7.153], [2.469, 4.281, 0.414], [0.478, 3.766, 8.899], [3.481, 6.192, 2.639], [10.359, 6.183, 4.061], [8.241, 2.75, 4.946], [2.169, 8.873, 10.25], [9.662, 7.997, 6.45], [5.411, 0.104, 2.171], [2.853, 4.63, 6.844], [9.523, 1.044, 9.825], [10.468, 0.246, 7.181], [6.819, 5.978, 10.6], [4.111, 2.369, 6.244], [2.686, 10.507, 6.735], [7.056, 10.595, 8.656], [4.755, 3.596, 3.787], [2.103, 4.496, 3.668], [3.273, 0.6, 4.092], [5.444, 9.752, 6.538], [10.037, 0.677, 4.459], [7.437, 9.312, 1.065], [6.361, 3.636, 6.229], [9.452, 4.787, 0.578], [7.586, 3.241, 10.468], [6.025, 2.419, 8.509], [2.6, 6.989, 5.053], [9.006, 7.232, 1.984], [8.817, 2.379, 7.87], [0.626, 2.584, 0.547], [5.062, 6.106, 5.205], [7.689, 5.051, 2.609], [5.082, 4.241, 1.265], [10.267, 3.696, 6.084], [8.326, 5.534, 5.645], [6.427, 7.678, 7.991], [8.185, 10.184, 6.041], [3.542, 9.317, 1.722], [1.554, 0.223, 1.701], [6.003, 0.971, 4.738], [5.758, 7.573, 2.351], [8.956, 7.377, 9.078], [7.603, 10.165, 3.336], [2.983, 2.451, 2.028], [5.013, 5.296, 7.936], [1.239, 9.305, 5.202], [0.984, 8.781, 8.06], [3.729, 1.047, 0.26], [5.37, 8.614, 10.245], [0.719, 5.649, 1.761], [1.345, 2.287, 4.627], [1.39, 0.854, 9.519], [1.408, 7.952, 2.614], [6.886, 0.949, 0.246], [9.184, 0.795, 1.809], [0.475, 5.923, 7.091], [4.362, 8.814, 4.423]], "Ta": [[7.596, 1.678, 9.335], [6.718, 9.771, 5.097], [8.968, 9.049, 2.121], [6.302, 2.732, 4.479], [10.186, 9.846, 5.561], [2.626, 1.399, 5.704], [1.539, 6.276, 3.559], [10.654, 7.276, 8.264], [4.654, 3.439, 7.772], [0.627, 4.708, 0.065], [3.528, 0.54, 2.146], [5.671, 9.394, 8.432], [10.17, 2.598, 4.475], [6.873, 4.466, 1.001]], "Ti": [[9.506, 5.395, 2.325], [2.565, 2.373, 10.647], [3.563, 4.155, 2.489], [8.207, 3.991, 6.619], [3.028, 8.868, 5.71], [3.962, 6.168, 6.618], [8.871, 7.119, 5.04], [10.573, 0.87, 0.693], [4.648, 7.12, 3.72], [1.661, 9.08, 1.263], [2.251, 10.004, 8.849], [7.375, 6.459, 8.933], [5.549, 8.981, 1.246], [1.07, 4.163, 7.215], [7.213, 0.822, 1.976], [10.602, 1.627, 8.26]]}}, "structure_relaxed_by_dft": {"cubic_cell_side_angstrom": 10.532, "positions_angstrom": {"O": [[6.809, 2.566, 2.646], [6.997, 7.538, 4.576], [9.725, 3.388, 3.321], [3.369, 2.741, 8.631], [0.256, 6.181, 9.84], [3.755, 10.205, 8.923], [10.225, 9.233, 0.786], [9.472, 8.564, 3.977], [3.393, 8.189, 7.177], [8.038, 5.211, 8.017], [1.941, 2.715, 6.401], [2.317, 4.147, 0.174], [0.586, 3.543, 8.723], [3.681, 6.045, 2.863], [10.379, 6.045, 4.098], [8.041, 2.568, 5.162], [1.497, 8.457, 9.479], [9.496, 7.704, 6.391], [5.257, 10.38, 2.057], [3.089, 4.912, 7.15], [9.276, 0.911, 9.576], [10.266, 0.972, 6.592], [6.862, 5.95, 10.48], [4.455, 2.492, 5.775], [2.617, 0.128, 6.489], [6.745, 10.31, 8.552], [5.266, 4.295, 3.903], [2.252, 4.346, 3.855], [3.183, 10.408, 4.038], [5.169, 9.873, 6.315], [9.517, 0.497, 4.336], [7.373, 8.929, 0.85], [6.345, 3.789, 6.315], [9.098, 4.418, 0.857], [7.273, 3.179, 10.259], [5.791, 2.228, 8.331], [2.363, 7.179, 4.947], [8.986, 6.958, 2.046], [8.481, 2.503, 7.926], [0.504, 2.434, 0.52], [4.853, 6.111, 5.56], [7.495, 5.051, 2.731], [4.986, 4.18, 1.273], [10.158, 3.633, 6.243], [8.265, 5.306, 5.288], [5.985, 7.53, 7.526], [7.92, 9.717, 6.006], [3.461, 9.142, 1.151], [1.534, 0.072, 1.535], [6.083, 0.833, 4.376], [5.744, 7.262, 2.081], [8.671, 7.588, 8.889], [7.41, 9.72, 3.198], [3.732, 2.146, 3.283], [5.284, 5.208, 8.273], [1.146, 9.317, 5.035], [0.363, 9.248, 7.532], [3.523, 1.656, 0.703], [5.314, 8.174, 9.813], [0.717, 5.213, 1.906], [1.242, 1.772, 4.115], [1.303, 0.911, 9.072], [1.511, 7.595, 2.175], [6.707, 0.891, 0.416], [8.943, 0.694, 1.79], [0.662, 6.058, 7.315], [4.659, 8.4, 4.292]], "Ta": [[7.288, 1.541, 9.275], [6.46, 9.46, 4.922], [8.824, 8.759, 2.049], [6.209, 2.709, 4.595], [9.964, 9.653, 5.676], [2.81, 1.58, 5.138], [1.725, 6.145, 3.509], [10.471, 7.472, 8.356], [4.695, 3.533, 7.526], [0.396, 4.542, 0.192], [3.424, 0.41, 2.124], [5.251, 9.29, 8.172], [10.026, 2.247, 4.745], [6.83, 4.434, 1.038]], "Ti": [[9.341, 5.069, 2.642], [2.377, 2.443, 10.087], [3.876, 4.11, 2.789], [8.2, 4.094, 6.599], [2.953, 8.921, 5.337], [4.275, 6.467, 7.119], [8.842, 6.983, 4.898], [10.31, 0.737, 0.694], [5.264, 6.748, 3.795], [1.64, 8.747, 0.856], [2.079, 9.995, 8.24], [7.095, 6.531, 8.78], [5.532, 8.651, 1.017], [1.27, 4.309, 7.122], [6.986, 0.804, 2.189], [10.2, 1.864, 8.174]]}}, "run_times": ["melt and quench on the learned potential PET-MAD-S 1.6 (with VASP's single points, to correct its pressure), 6 runs (97 atoms): 6,552 to 10,941 s each on 4 vCPUs (AMD EPYC).", "r²SCAN+rVV10 relaxation in VASP, 6 runs (97 atoms): 517 to 6,680 s each on 16 vCPUs (AMD EPYC, Intel Xeon).", "r²SCAN response to a field in VASP, 4 runs (97 atoms): 1,669 to 2,674 s each on 16 vCPUs (AMD EPYC).", "r²SCAN+rVV10 force constants in VASP, 4 runs (97 atoms): 452 to 1,209 s each on 16 vCPUs (AMD EPYC, Intel Xeon).", "r²SCAN+rVV10 elastic constants in VASP, 6 runs (97 atoms): 786 to 1,387 s each on 16 vCPUs (AMD EPYC, Intel Xeon).", "HSE06 levels in VASP, 4 runs (97 atoms): 278 to 312 s each on 16 vCPUs (AMD EPYC).", "r²SCAN optical spectrum in VASP, 4 runs (97 atoms): 600 to 834 s each on 16 vCPUs (AMD EPYC, Intel Xeon)."]}